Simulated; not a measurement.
{"material": "amorphous Al₂O₃", "defect": "Ni in place of Al", "method": "These results are calculated by density functional theory, in the hybrid HSE06 unless a key names another functional. The film is modelled by 6 periodic cells, with no surface, which were chosen from 8 for a low energy and a wide gap. First the learned potential PET-MAD-S 1.6 quenched them from the melt at about 60 K/ps, with springs to keep hot anions from pairing. r²SCAN then aged each by keeping whichever of over 100 local disturbances lowered it, and r²SCAN+rVV10 relaxed it to zero stress. Plain r²SCAN then relaxed its atoms once more. Each site is a random Al atom of a cell. The film only relaxes about the defect, and isn't melted or annealed with it, so an impurity that was there during growth may be bonded otherwise. Our plane-wave PAW DFT code relaxed each charge at fixed volume and spin, first in r²SCAN (500 eV) from distorted starts and from the neighbouring charges' structures, and then in HSE06 (450 eV) from the best of those, at the k-point (¼, ¼, ¼), with Γ too for the band edges. Spin–orbit coupling and zero-point motion are left out. Charged cells have Kumagai and Oba's correction, and vertical levels that of Gake et al., both in our own code, with the film's dielectric constants from perturbation theory in r²SCAN, at Γ in one to three of its cells.", "known_error": "In our tests, mostly on vacancies, H and main-group guests in oxides and nitrides, a site's thermodynamic level in HSE06 moved by 0.05 eV in VASP at the same structures (root mean square), by 0.2 in a cell four times as large, and by 0.2 with 60% more starts, which moved a mean of six sites by 0.1. Most hardly moved, and a few by 1 eV or more. Those starts moved HSE06's vertical levels by 0.4 eV, and formation energies in both HSE06 and r²SCAN by 0.2, apart from two sites in Si₃N₄. Where we compared them, HSE06's gaps of such cells lay from about 1.5 eV under measured ones (SiO₂ and AlN) to about 1 over (Nb₂O₅), so whether a level near an edge is in a real film's gap isn't settled.", "check_against_measurements": "In HSE06, eleven vertical levels in amorphous oxides were 0.9 eV from measured absorption, photoemission and detrapping energies (root mean square), which misses our bar of 0.6, though an absorption also has the attraction that these leave out. The error in a change was 1.2 eV, against 2.1 for predicting none. HSE06's thermodynamic levels in two silicate glasses failed against redox potentials in melts: under 80% of pairs were in order, and changes were worse than predicting none. A melt compensates each charge and these cells don't, and the errors follow the defect's charge, by about 1 eV for each unit.", "definitions": "A level is the Fermi level at which two relaxed charges are equal in energy, whatever barrier lies between them. A vertical level keeps the atoms of its first charge, and has no attraction between electron and hole. Each method's edges are its own highest filled and lowest empty levels of the same cell with nothing added. They can be tail states, and they and the film's own traps can lie on the miscoordinated atoms that a fast quench leaves. U is the level at which a charge gains an electron less that at which it loses one. It is given only at sites where every carrier is on or beside the defect, and the spin on the Ni changes in both steps with no bond between anions made or broken, so its mean needn't be the difference of the mean levels. A carrier counts as spread if under about half of it lies in a sphere of 15 atoms' volume. So small a cell can't hold a shallow, hydrogen-like state. A state with no unpaired electron is spin-restricted. Each method has its own state of each charge, which is the lowest that it found, except that one with a spread carrier has to be 0.7 eV lower to count, and one with a carrier trapped elsewhere 0.5 eV. Charges that weren't tried can be lower, as the film itself can trap further carriers. A bond is any contact within 0.45 Å of the covalent radii's sum that no third atom bridges at over 80°. Formation energies have the Fermi level at the method's own valence edge, and exchange atoms with fcc Ni and fcc Al. They leave out what the glass itself gained, where undoing the defect shows a gain. If the Ni held all the change, its formal valence would be the charge plus 3. An atom's spin or share is that in its Voronoi cell.", "charges_tried": ["+1", "0", "−1", "−2"], "site": "1 of 6", "place_angstrom": [7.92, 4.07, 3.42], "bonds_of_the_Al_that_was_there_in_r2scan": "O at 1.77, O at 1.81, O at 1.84, O at 1.91 Å", "the_host_cells_atoms_by_number_of_bonds_in_r2scan": {"Al": {"4": 16, "5": 25, "6": 3}, "O": {"3": 57, "4": 9}}, "structure_before_relaxing_made_from_the_r2scan_host": {"lattice_angstrom": [[10.449, 0.259, -0.019], [0.262, 10.756, 0.165], [-0.018, 0.166, 10.526]], "positions_angstrom": {"Al1": [6.58, 10.98, 6.12], "Al2": [1.52, 3.31, 2.31], "Al3": [10.37, 10.93, 10.51], "Al4": [8.77, 9.14, 6.63], "Al5": [0.96, 8.06, 4.69], "Al6": [7.98, 6.15, 5.68], "Al7": [7.41, 5.79, 0.95], "Al8": [1.61, 1.05, 4.25], "Al9": [8.69, 9.91, 3.99], "Al10": [6.87, 8.11, 9.58], "Al11": [3.22, 6.97, 6.41], "Al12": [0.59, 3.12, 9.96], "Al13": [7.49, 10.69, 8.89], "Al14": [1.97, 8.17, 0.34], "Al15": [7.81, 3.78, 6.49], "Al16": [9.69, 1.61, 2.25], "Al17": [3.84, 7.44, 8.91], "Al18": [6.01, 8.2, 6.85], "Al19": [8.77, 5.45, 8.91], "Al20": [4.64, 2.1, 4.0], "Al21": [2.36, 0.94, 8.54], "Al22": [9.95, 7.95, 9.27], "Al23": [9.3, 7.01, 3.03], "Al24": [0.28, 5.63, 0.72], "Al25": [6.92, 1.86, 1.5], "Al26": [3.53, 3.02, 10.41], "Al27": [8.29, 2.46, 8.82], "Al28": [2.07, 0.73, 1.0], "Al29": [0.48, 2.52, 6.94], "Al30": [1.43, 8.69, 7.69], "Al31": [2.34, 6.33, 3.1], "Al32": [4.79, 7.46, 1.51], "Al33": [3.37, 9.71, 3.6], "Al34": [5.03, 2.28, 7.23], "Al35": [3.55, 10.23, 6.75], "Al36": [2.69, 4.0, 5.0], "Al37": [4.94, 5.2, 5.42], "Al38": [5.03, 4.35, 2.28], "Al39": [3.0, 4.25, 7.91], "Al40": [9.11, 1.53, 5.36], "Al41": [6.05, 3.78, 9.64], "Al42": [5.94, 10.16, 3.1], "Al43": [8.3, 9.64, 1.15], "O44": [1.94, 4.58, 3.37], "O45": [7.37, 9.26, 7.85], "O46": [2.87, 2.28, 4.47], "O47": [5.61, 1.81, 5.51], "O48": [8.24, 3.07, 4.85], "O49": [7.26, 5.09, 9.97], "O50": [0.45, 1.38, 5.6], "O51": [5.01, 6.96, 5.99], "O52": [10.07, 8.86, 7.75], "O53": [2.48, 8.13, 3.67], "O54": [6.75, 4.95, 2.36], "O55": [8.8, 0.74, 9.12], "O56": [8.7, 5.3, 7.07], "O57": [3.09, 5.77, 5.11], "O58": [8.58, 5.74, 4.06], "O59": [0.42, 1.44, 0.49], "O60": [3.13, 1.2, 10.1], "O61": [4.38, 0.35, 3.52], "O62": [6.9, 3.4, 7.97], "O63": [2.2, 10.81, 2.81], "O64": [1.96, 10.34, 7.85], "O65": [0.55, 2.14, 3.14], "O66": [9.4, 3.76, 9.33], "O67": [7.03, 10.84, 1.94], "O68": [7.63, 7.79, 6.01], "O69": [8.44, 10.92, 6.26], "O70": [6.68, 4.94, 5.61], "O71": [0.93, 1.95, 8.52], "O72": [2.21, 3.86, 9.5], "O73": [0.57, 3.97, 1.0], "O74": [9.1, 6.2, 1.45], "O75": [1.55, 7.63, 6.25], "O76": [3.39, 8.48, 7.52], "O77": [3.28, 6.01, 8.01], "O78": [5.64, 2.51, 2.51], "O79": [9.16, 0.23, 1.28], "O80": [1.66, 3.81, 6.61], "O81": [7.11, 9.7, 10.31], "O82": [8.29, 7.22, 9.16], "O83": [4.59, 4.06, 4.02], "O84": [6.38, 7.2, 0.72], "O85": [4.09, 6.06, 2.31], "O86": [1.51, 6.75, 1.33], "O87": [4.86, 3.98, 0.5], "O88": [5.26, 9.76, 6.36], "O89": [4.51, 3.19, 8.81], "O90": [9.11, 2.58, 7.05], "O91": [0.46, 6.75, 3.66], "O92": [5.56, 7.6, 8.55], "O93": [9.7, 9.16, 10.57], "O94": [8.35, 2.8, 2.16], "O95": [4.81, 8.87, 2.59], "O96": [3.57, 1.15, 7.28], "O97": [8.56, 8.64, 2.68], "O98": [4.19, 3.9, 6.51], "O99": [6.98, 2.36, 10.28], "O100": [3.71, 7.99, 10.61], "O101": [1.62, 10.07, 10.91], "O102": [6.21, 0.95, 7.76], "O103": [2.65, 10.26, 5.2], "O104": [9.19, 0.72, 3.74], "O105": [2.79, 2.45, 1.48], "O106": [7.01, 10.05, 4.48], "O107": [9.82, 9.03, 5.05], "O108": [10.35, 6.18, 9.54], "O109": [1.44, 7.9, 9.27], "Ni110": [7.92, 4.07, 3.42]}}, "gap_in_hse06_ev": 5.67, "gap_in_r2scan_ev": 4.57, "levels": [{"charges": "+1/0", "above_valence_edge_in_hse06_ev": 0.04, "below_conduction_edge_in_hse06_ev": 5.63, "above_valence_edge_in_r2scan_ev": -0.16}, {"charges": "0/−1", "above_valence_edge_in_hse06_ev": 1.47, "below_conduction_edge_in_hse06_ev": 4.2, "above_valence_edge_in_r2scan_ev": 1.22}, {"charges": "−1/−2", "above_valence_edge_in_hse06_ev": 5.62, "below_conduction_edge_in_hse06_ev": 0.06, "above_valence_edge_in_r2scan_ev": 4.71}], "vertical_levels": [{"from_charge": "+1", "to_charge": "0", "above_valence_edge_in_hse06_ev": 1.73, "below_conduction_edge_in_hse06_ev": 3.94}, {"from_charge": "0", "to_charge": "−1", "above_valence_edge_in_hse06_ev": 2.77, "below_conduction_edge_in_hse06_ev": 2.9}, {"from_charge": "−1", "to_charge": "0", "above_valence_edge_in_hse06_ev": 0.32, "below_conduction_edge_in_hse06_ev": 5.36}, {"from_charge": "−1", "to_charge": "−2", "above_valence_edge_in_hse06_ev": 6.7, "below_conduction_edge_in_hse06_ev": -1.03, "notes_on_hse06": ["Here it lies within the conduction band."]}, {"from_charge": "−2", "to_charge": "−1", "above_valence_edge_in_hse06_ev": 4.49, "below_conduction_edge_in_hse06_ev": 1.18}], "u_by_charge_in_hse06_ev": {"0": 1.43, "−1": 4.14}, "states_in_hse06": [{"charge": "+1", "unpaired_electrons": 0, "carriers": "on or beside the defect", "lowest_of_the_charges_tried_at_fermi_levels": "below 0.04 eV", "formation_energy_in_r2scan_ev": 6.07, "correction_included_in_hse06_ev": 0.24, "bonds_of_the_added_Ni": "O at 1.79, O at 1.84, O at 1.86, O at 1.86, O at 2.23, O at 2.33 Å", "other_minima": [{"uncorrected_energy_over_this_in_hse06_ev": -0.49, "unpaired_electrons": 2, "carriers": "some trapped elsewhere in the film"}, {"uncorrected_energy_over_this_in_hse06_ev": -0.24, "unpaired_electrons": 4, "carriers": "some trapped elsewhere in the film"}], "unpaired_electrons_tried_in_either_method": [0, 2, 4], "starts": {"HSE06": 3, "r²SCAN": 20}, "largest_force_ev_per_angstrom": 0.009, "relaxed_positions_of_atoms_that_moved_over_0.15_angstrom": {"Al20": [4.67, 2.17, 4.13], "Al25": [7.23, 1.73, 1.48], "Al31": [2.22, 6.42, 2.97], "Al36": [2.54, 4.03, 5.01], "Al38": [4.9, 4.62, 2.25], "O56": [8.54, 5.3, 7.04], "O61": [4.38, 0.55, 3.41], "O70": [6.69, 4.75, 5.34], "O78": [6.33, 2.45, 2.96], "O79": [8.93, 0.48, 1.2], "O85": [4.01, 6.19, 2.27], "O87": [4.87, 3.84, 0.64], "O94": [8.45, 2.95, 2.16], "Ni110": [7.49, 3.8, 3.49]}}, {"charge": "0", "unpaired_electrons": 1, "carriers": "on or beside the defect", "lowest_of_the_charges_tried_at_fermi_levels": "above 0.04 eV and below 1.47 eV", "formation_energy_in_r2scan_ev": 5.91, "bonds_of_the_added_Ni": "O at 1.80, O at 1.85, O at 1.92, O at 2.08, O at 2.19 Å", "atoms_with_most_spin": [{"atom": "Ni110", "spin": 1.03}], "other_minima": [{"uncorrected_energy_over_this_in_hse06_ev": 0.14, "unpaired_electrons": 1}, {"uncorrected_energy_over_this_in_hse06_ev": 0.27, "unpaired_electrons": 3}], "unpaired_electrons_tried_in_either_method": [1, 3], "starts": {"HSE06": 3, "r²SCAN": 15}, "largest_force_ev_per_angstrom": 0.039, "relaxed_positions_of_atoms_that_moved_over_0.15_angstrom": {"O48": [8.39, 3.08, 4.91], "O70": [6.73, 4.83, 5.42], "Ni110": [7.66, 4.05, 3.59]}}, {"charge": "−1", "unpaired_electrons": 2, "carriers": "on or beside the defect", "lowest_of_the_charges_tried_at_fermi_levels": "above 1.47 eV and below 5.62 eV", "formation_energy_in_r2scan_ev": 7.13, "correction_included_in_hse06_ev": 0.18, "bonds_of_the_added_Ni": "O at 1.90, O at 1.94, O at 2.04, O at 2.10 Å", "atoms_with_most_spin": [{"atom": "Ni110", "spin": 1.78}], "unpaired_electrons_tried_in_either_method": [0, 2], "starts": {"HSE06": 1, "r²SCAN": 12}, "largest_force_ev_per_angstrom": 0.046, "relaxed_positions_of_atoms_that_moved_over_0.15_angstrom": {"O48": [8.27, 2.98, 4.98], "O54": [6.63, 5.07, 2.28], "O58": [8.52, 5.93, 4.12], "Ni110": [7.73, 4.07, 3.52]}}, {"charge": "−2", "unpaired_electrons": 1, "carriers": "on or beside the defect", "lowest_of_the_charges_tried_at_fermi_levels": "above 5.62 eV", "formation_energy_in_r2scan_ev": 11.84, "correction_included_in_hse06_ev": 0.91, "bonds_of_the_added_Ni": "O at 1.98, O at 2.02, O at 2.05, O at 2.17 Å", "atoms_with_most_spin": [{"atom": "Ni110", "spin": 0.96}], "other_minima": [{"uncorrected_energy_over_this_in_hse06_ev": 0.83, "unpaired_electrons": 3, "carriers": "some trapped elsewhere in the film"}], "unpaired_electrons_tried_in_either_method": [1, 3], "starts": {"HSE06": 2, "r²SCAN": 12}, "largest_force_ev_per_angstrom": 0.011, "relaxed_positions_of_atoms_that_moved_over_0.15_angstrom": {"Al16": [9.58, 1.58, 2.37], "O45": [7.38, 9.32, 7.99], "O48": [8.29, 3.0, 4.99], "O54": [6.62, 5.11, 2.25], "O58": [8.42, 6.09, 4.19], "O68": [7.58, 7.83, 6.2], "O70": [6.64, 4.98, 5.84], "O78": [5.49, 2.47, 2.41], "O79": [9.29, 0.15, 1.37], "O94": [8.28, 2.63, 2.02]}}]}